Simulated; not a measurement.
{"formula": "FeRh2Pt", "space_group": "P4/mmm", "property": "band gap", "method": {"name": "HSE06, without phonons or spin–orbit coupling", "program": "dft", "known_error": "In our tests HSE06 closed several narrow gaps, of up to 0.3 eV, and an optical one of 0.75 eV. A zero can also be false where the real crystal has a lower symmetry."}, "notes": ["The remaining notes are on the crystal's structure and ground state.", "r²SCAN can give a metal moments that are too large, or that the real one lacks, and can choose the wrong order."], "structure": {"cell": {"a": 3.827, "c": 3.786}, "sites": [["Fe", "1a", 0, 0, 0], ["Rh", "2e", 0, 0.5, 0.5], ["Pt", "1c", 0.5, 0.5, 0]], "relaxed_in": "r²SCAN", "starting_structure": "a calculated one from the Alexandria database"}, "values": {"band_gap_eV": 0.0}, "ground_state": {"method": "r²SCAN", "program": "dft", "energy_above_hull_meV_per_atom": 0, "band_gap_eV": 0.0, "band_gap_with_spin_orbit_eV": 0.0, "magnetic_order": "ferromagnetic"}, "notes_on_the_results": {"notes": ["Neither spin has a gap at the Fermi level in HSE06."]}, "run_times": {"this_property": ["HSE06 single point with band energies (4 atoms, 250 k-points, bands at 9 k-points, spin-polarised): 2.8 min on 16 vCPUs (AMD EPYC).", "HSE06 single point (4 atoms, 250 k-points, spin-polarised): 63 s on 16 vCPUs (AMD EPYC).", "Together these used 61 vCPU-minutes."]}}